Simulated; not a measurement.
{"formula": "HgMnS2", "space_group": "R-3m", "property": "magnetic ordering temperature, exchange couplings and magnons", "method": {"name": "r²SCAN fit to collinear orders' energies, with a classical Monte Carlo", "program": "The DFT code and UppASD 6.0.2", "known_error": "On insulators in our tests, it came within a quarter of the measured ordering temperature for 8 of 17, and was mostly too high."}, "notes": ["The couplings are from the energies of collinear orders, with the relaxed crystal held. 14 runs were made, in cells of up to 16 atoms. The k-meshes have 60 to 169 points.", "The Curie–Weiss temperature is much rougher than an ordering temperature, and can have the wrong sign where couplings compete.", "A coupling's neighbours are the number of such pairs that an atom of its first site has, on average.", "With the same couplings, quantum spins S would have mean-field and Curie–Weiss temperatures (S + 1)/S times as large as these classical ones.", "For Cr, Mn, Fe and Ni, r²SCAN's couplings are about 1.2 to 2.2 times too strong (judging by Alaei et al., arXiv:2504.15764). Classical spins order too low, which partly hides that in the temperature.", "The values leave out spin–orbit coupling.", "The remaining notes are on the crystal's structure and ground state.", "r²SCAN can choose the wrong magnetic order, or give one to a crystal that really has none."], "caution": "Some of these results are doubtful; see the notes after them.", "structure": {"cell": {"a": 3.362, "c": 27.114}, "sites": [["Hg", "3a", 0, 0, 0], ["Mn", "3b", 0, 0, 0.5], ["S", "6c", 0, 0, 0.1181]], "relaxed_in": "r²SCAN", "starting_structure": "a calculated one from the Alexandria database"}, "values": {"neel_temperature_K": null, "mean_field_temperature_K": 227, "curie_weiss_temperature_K": 158, "model_keeps_the_order": true, "magnon_bandwidth_meV": 68, "mean_spins_with_what_they_induce_μB": {"Mn": 3.0}, "chief_couplings": [{"pair": "Mn–Mn", "distance_Å": 3.36, "neighbours": 6, "spins": "parallel", "J_meV": 10.9}, {"pair": "Mn–Mn", "distance_Å": 5.82, "neighbours": 6, "spins": "parallel", "J_meV": 0.9}, {"pair": "Mn–Mn", "distance_Å": 6.72, "neighbours": 6, "spins": "parallel", "J_meV": -3.6}, {"pair": "Mn–Mn", "distance_Å": 9.24, "neighbours": 6, "spins": "opposed", "J_meV": -1.5}]}, "ground_state": {"method": "r²SCAN", "program": "dft", "energy_above_hull_meV_per_atom": 102, "magnetic_order": "antiferromagnetic"}, "notes_on_the_results": {"notes": ["They are fitted to E = −Σ J e·e over pairs of unit vectors, so a positive J favours parallel spins. There are 4 couplings, out to 9.2 Å, which take in those of longer bonds. The fit misses the energies by 1.1 meV per spin, where those energies span 54 meV per spin. So large a misfit could hide weak couplings that matter, so the results are rough.", "All of one atom's couplings add up to: Mn +58.6 meV. In such a sum each counts as positive where it favours this order. In the model, parallel spins lie 8.9 meV per spin above this order, with the structure held.", "This order isn't quite stable in the model, but cooling it in UppASD finds nothing that is lower by a thousandth of its energy.", "In a classical Monte Carlo (UppASD) it orders at 123 K, against 227 K in mean field. In two directions or three the order has next to no stiffness against a slow twist, since its couplings are weak there, or cancel. The Monte Carlo's figure then rests on what little holds the order together, and on the shape of the sample that was simulated, so it isn't given as a value. Whether and where the real crystal orders would also depend on quantum fluctuations and on the anisotropy, which is left out.", "The magnons are from linear spin-wave theory without anisotropy, and long waves travel at 8.0 km/s in the fastest direction. The long waves' speed in the slowest direction couldn't be settled. But the long waves depend too much on distant couplings for that to be given as a value.", "The remaining notes are on the crystal's structure and ground state.", "Another structure of this formula, one from the Materials Project in space group R3m, lies 66 meV per atom below the crystal.", "Calculated moments can open a gap as narrow as this crystal's in one that is really a metal, as r²SCAN's do in TaSe₂, though a real gap may also be wider."]}, "run_times": {"this_property": ["r²SCAN single point, 6 runs (8 atoms, spin-polarised): from 12 s (100 k-points) to 22 s (135 k-points) on 4 vCPUs (Intel Xeon), summing to 95 s.", "r²SCAN single point, 8 runs (16 atoms, 60 k-points, spin-polarised): 11 to 19 s each on 16 vCPUs (Intel Xeon), summing to 1.8 min.", "UppASD, classical Heisenberg Monte Carlo temperature scan with the model's ground state and spin waves (2 spins and 24 couplings per cell, supercells of some thousands of spins): 26 s on 16 vCPUs (Intel Xeon).", "Together these used 42 vCPU-minutes."]}}